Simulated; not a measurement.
{"material": "amorphous Sn₅₆Ga₂₄Zn₂₀ oxide", "family": "amorphous oxide semiconductors", "design": {"base": "Sn", "second": "Ga", "second_percent": 24, "third": "Zn", "third_percent": 20, "fourth": null, "fourth_percent": 0}, "nominal_atomic_percent": {"Ga": 8.96, "O": 62.69, "Sn": 20.9, "Zn": 7.46}, "method": "One cell of this glass, which learned potentials quenched from the melt and DFT then relaxed. One cell's values scatter about the glass's. Springs kept the hot anions from pairing. So fast a quench leaves more disorder than a real glass has, and the composition may really crystallise or unmix. VASP then calculated the cells in r²SCAN+rVV10 at one k-point, without spin. A cell counts as relaxed if no force is over 0.15 eV/Å. A learned potential proposes how the ions follow a strain or a field, and directions in which it slides are pinned. That can leave one cell's modulus a fifth too high. The moduli are Voigt's averages, an upper bound. Neighbours are counted within 1.32 times the cation's usual distance to its three nearest anions, and their means are over the cations. The mean bond length averages each kind of bond's median. The formation energy is from the elements' crystals and molecules, whose runs had their own cutoff and k-meshes, with no correction. The electrons' responses are plain r²SCAN's. ε∞ is from our DFT code, by perturbation theory on a 3×3×3 mesh, with the cells as VASP had relaxed them. The ions' part of κ is VASP's, with Born charges from a finite field at one k-point. The spectrum is VASP's, of independent electrons on a 3×3×3 mesh, with the empty bands raised by HSE06's shift. Tauc's line is fitted where α is 30,000 to 200,000 per cm, and no gap is given where it ends well below the cells' lowest transitions. The index is at 633 nm, from our DFT code's ε∞, with that spectrum's dispersion.", "check_against_measurements": {"summary": "Against measurements on dense films and bulk glasses of oxides and oxynitrides, this method's mean error, and its root-mean-square error in a change, were: density 1% low and 5% (45 cases); Young's modulus 18% low and 21% (29 cases); index 1% high and 3% (34 cases); dielectric constant κ 3% low and 37% (76 cases); Tauc gap 13% low and 23% (31 cases, and 1 with no value). Over amorphous materials of all sorts, they were 1% high and 2% for 50 bond lengths, and 1% high and 13% for 53 coordination numbers. No formation energy or thermal conductivity was compared. Those cases had ε∞ from VASP's finite field at one k-point, so the index and κ with our DFT code's ε∞ haven't been compared with measurements.", "properties": {"density": {"bar": "met", "least_change_taken_as_resolved": "12%"}, "Young's modulus": {"bar": "missed, with an error in a change of 21% (23% among films), against a bar of 11% and 64% for predicting no change", "least_change_taken_as_resolved": "26%"}, "refractive index": {"bar": "missed, with an error in a change of 4.1% among films, against a bar of 3.5% and 19% for predicting no change", "least_change_taken_as_resolved": "7%"}, "dielectric constant κ": {"bar": "missed, with an error in a change of 37% (45% among films), against a bar of 15% and 90% for predicting no change", "least_change_taken_as_resolved": "57%"}, "mean bond length": {"bar": "missed, with an error in a change of 2.7% among films, against a bar of 2% and 22% for predicting no change", "least_change_taken_as_resolved": "4%"}, "mean coordination number": {"bar": "missed, with an error in a change of 13% (15% among films), against a bar of 10% and 69% for predicting no change", "least_change_taken_as_resolved": "17%"}}}, "atoms_in_the_cell": {"Ga": 10, "O": 64, "Sn": 21, "Zn": 7}, "density_g_per_cm3": 5.94, "youngs_modulus_gpa": 100.407, "mean_coordination": 5.211, "mean_bond_length_angstrom": 2.008, "formation_energy_ev_per_atom": -1.768, "static_dielectric_constant": 12.806, "refractive_index": 2.051, "bulk_modulus_gpa": 102.159, "shear_modulus_gpa": 37.572, "electronic_dielectric_constant": 4.018, "hse06_gap_between_levels_at_gamma_ev": 2.569, "failures": [], "structure_from_the_learned_potential": {"cubic_cell_side_angstrom": 10.951, "positions_angstrom": {"Ga": [[7.508, 8.463, 1.0], [5.178, 9.82, 10.258], [7.09, 5.822, 9.83], [2.905, 8.178, 5.106], [6.994, 9.098, 4.275], [2.321, 5.201, 7.416], [1.769, 10.749, 4.094], [5.873, 2.659, 9.574], [4.203, 3.291, 6.678], [4.892, 5.911, 0.876]], "O": [[9.573, 10.375, 9.887], [4.21, 3.39, 9.933], [5.726, 6.522, 7.442], [5.573, 2.573, 7.657], [7.99, 6.201, 8.278], [9.798, 3.886, 8.289], [2.737, 8.937, 3.026], [10.211, 0.851, 7.167], [6.308, 4.848, 4.744], [5.814, 1.398, 3.16], [7.68, 3.203, 3.129], [8.149, 0.408, 1.789], [2.452, 3.315, 7.578], [6.679, 8.262, 2.657], [3.979, 3.152, 2.143], [4.269, 7.253, 4.2], [4.333, 2.61, 5.03], [5.252, 5.961, 9.981], [7.166, 4.012, 10.031], [0.856, 7.831, 0.562], [0.31, 10.566, 1.148], [1.41, 7.294, 4.525], [10.049, 4.129, 4.013], [3.395, 7.989, 6.942], [7.891, 6.92, 0.102], [4.497, 10.765, 6.711], [3.53, 9.069, 9.466], [9.488, 8.063, 7.482], [2.265, 9.856, 5.639], [9.331, 4.725, 0.846], [5.922, 8.588, 8.842], [9.28, 5.834, 5.724], [1.289, 1.407, 5.047], [6.127, 4.823, 1.724], [3.16, 5.891, 1.52], [8.393, 10.229, 4.156], [5.217, 0.502, 9.335], [6.91, 7.792, 5.562], [0.709, 5.609, 6.649], [7.783, 10.024, 7.455], [1.075, 2.519, 2.019], [3.249, 0.589, 3.311], [2.373, 0.808, 8.116], [3.815, 5.102, 6.289], [7.008, 9.836, 10.825], [5.23, 9.745, 4.151], [0.716, 2.269, 9.834], [4.695, 10.313, 1.119], [1.252, 4.51, 0.231], [2.902, 1.216, 0.22], [6.313, 1.949, 0.44], [10.728, 6.492, 2.75], [10.682, 5.933, 9.624], [7.614, 1.477, 8.837], [2.664, 6.176, 8.917], [9.848, 1.261, 3.537], [0.308, 9.663, 3.615], [8.369, 2.595, 5.699], [4.97, 7.774, 0.783], [1.611, 4.319, 3.888], [6.592, 0.723, 5.558], [9.272, 8.604, 1.624], [9.122, 2.334, 0.137], [0.851, 9.463, 8.504]], "Sn": [[5.324, 6.35, 5.561], [4.689, 0.649, 4.782], [7.368, 8.013, 7.539], [9.733, 10.375, 2.482], [4.446, 1.29, 1.543], [8.23, 4.337, 4.835], [0.333, 2.597, 3.816], [4.342, 7.285, 8.735], [9.883, 10.017, 7.946], [2.784, 9.856, 7.698], [0.225, 5.72, 4.607], [10.427, 3.864, 10.286], [1.02, 8.04, 2.558], [4.655, 8.752, 2.458], [9.924, 5.93, 7.77], [7.815, 1.279, 3.976], [6.237, 0.51, 7.575], [8.079, 0.606, 10.709], [2.28, 4.167, 1.919], [2.715, 2.263, 9.453], [7.64, 3.592, 1.048]], "Zn": [[0.358, 9.451, 10.495], [9.689, 6.643, 0.994], [5.443, 3.559, 3.396], [0.937, 1.256, 0.58], [8.94, 2.305, 7.581], [1.034, 1.521, 6.965], [1.542, 6.319, 10.503]]}}, "structure_relaxed_by_dft": {"cubic_cell_side_angstrom": 10.931, "positions_angstrom": {"Ga": [[7.501, 8.44, 0.998], [5.163, 9.795, 10.252], [7.077, 5.801, 9.804], [2.898, 8.169, 5.078], [6.983, 9.079, 4.271], [2.305, 5.196, 7.399], [1.751, 10.754, 4.106], [5.859, 2.654, 9.562], [4.181, 3.282, 6.668], [4.882, 5.89, 0.867]], "O": [[9.565, 10.349, 9.854], [4.194, 3.404, 9.917], [5.709, 6.486, 7.433], [5.562, 2.566, 7.644], [7.978, 6.172, 8.244], [9.795, 3.881, 8.267], [2.73, 8.923, 3.009], [10.191, 0.86, 7.149], [6.287, 4.841, 4.74], [5.811, 1.381, 3.164], [7.672, 3.197, 3.119], [8.127, 0.404, 1.787], [2.421, 3.303, 7.568], [6.668, 8.229, 2.655], [3.977, 3.161, 2.131], [4.256, 7.217, 4.16], [4.315, 2.599, 5.017], [5.235, 5.936, 9.953], [7.17, 3.99, 10.007], [0.861, 7.813, 0.548], [0.311, 10.535, 1.153], [1.388, 7.299, 4.519], [10.026, 4.13, 4.002], [3.403, 7.963, 6.919], [7.897, 6.914, 0.072], [4.493, 10.731, 6.707], [3.518, 9.048, 9.449], [9.484, 8.046, 7.458], [2.261, 9.846, 5.637], [9.319, 4.707, 0.85], [5.919, 8.57, 8.821], [9.249, 5.845, 5.698], [1.285, 1.432, 5.067], [6.132, 4.823, 1.717], [3.145, 5.898, 1.518], [8.382, 10.216, 4.161], [5.194, 0.507, 9.327], [6.893, 7.768, 5.556], [0.693, 5.592, 6.627], [7.769, 9.997, 7.442], [1.08, 2.509, 2.025], [3.24, 0.592, 3.306], [2.387, 0.806, 8.106], [3.79, 5.092, 6.261], [7.003, 9.814, 10.798], [5.206, 9.71, 4.16], [0.716, 2.254, 9.808], [4.699, 10.289, 1.137], [1.259, 4.482, 0.224], [2.906, 1.207, 0.233], [6.299, 1.943, 0.447], [10.712, 6.476, 2.728], [10.661, 5.925, 9.614], [7.601, 1.464, 8.827], [2.654, 6.167, 8.903], [9.834, 1.272, 3.531], [0.298, 9.654, 3.626], [8.347, 2.607, 5.691], [4.97, 7.765, 0.76], [1.61, 4.334, 3.889], [6.58, 0.729, 5.559], [9.267, 8.591, 1.638], [9.123, 2.315, 0.14], [0.855, 9.447, 8.473]], "Sn": [[5.296, 6.342, 5.552], [4.674, 0.64, 4.781], [7.361, 7.989, 7.524], [9.713, 10.367, 2.488], [4.451, 1.288, 1.552], [8.208, 4.342, 4.812], [0.338, 2.607, 3.82], [4.333, 7.271, 8.717], [9.872, 10.0, 7.911], [2.779, 9.838, 7.68], [0.212, 5.728, 4.589], [10.41, 3.848, 10.266], [1.002, 8.046, 2.542], [4.647, 8.719, 2.453], [9.912, 5.925, 7.756], [7.804, 1.283, 3.985], [6.224, 0.502, 7.568], [8.078, 0.597, 10.687], [2.273, 4.166, 1.923], [2.718, 2.247, 9.448], [7.633, 3.574, 1.05]], "Zn": [[0.36, 9.428, 10.462], [9.694, 6.633, 0.948], [5.418, 3.562, 3.401], [0.931, 1.248, 0.581], [8.911, 2.311, 7.571], [1.03, 1.582, 6.995], [1.558, 6.299, 10.495]]}}, "run_times": ["r²SCAN response to a field in our DFT code, 4 runs (99 to 102 atoms): 26 to 31 s each on one H100."]}